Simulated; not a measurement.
{"formula": "Na2LuMoO4(PO4)", "space_group": "Ibca", "property": "point defect", "of": {"defect": "Nb on Mo's site"}, "method": {"name": "HSE06 supercell at one k-point, with the atoms held where r²SCAN left them after a search in PBEsol, and corrected for its size", "program": "VASP 6.6.1, with our DFT code for the band gap and the permittivities, and pydefect 0.10.1 for the correction", "known_error": "Only two deep acceptors' levels were checked, which were 0.06 and 0.13 eV deeper than measured; it binds localised holes less deeply than our study in r²SCAN, by up to 2 eV in the widest gaps."}, "notes": ["Charges from +3 to −1 were calculated, in a supercell of 104 atoms whose images lie 11.3 Å apart. There, at one mean-value k-point, away from Γ, VASP relaxed 17 defect structures with PBEsol, and then, with r²SCAN, the best at each charge that the defect held. A relaxation stops, often at its first step in the second functional, once it is predicted to gain under 4 meV more in the first or 8 meV in the second, and that gain is counted. One that runs out of steps may have up to 50 meV left. The size correction (after Kumagai and Oba) uses a static permittivity of 6 to 26 by axis.", "VASP then ran HSE06 on four of the defect's structures and on the perfect cell, with the atoms held. Those are the states that were stable in r²SCAN or might become so, with any other spin that lay lowest in PBEsol but that neither of the two could hold, and the hybrid hasn't tested any other charge. The valence-band top is the perfect cell's highest level, moved by r²SCAN's step from its k-point to the true top, and the gap of 5.7 eV is HSE06's by our DFT code.", "Where Nb has a partly filled d or f shell, its levels are less sure, since its structures and spins come from semilocal functionals, and a hybrid too can misplace such a shell.", "This Nb has no valence electron left to give once the defect's charge is −1, so at +1 the further holes are on the host's atoms. Only the nearest neighbours are listed, so longer bonds may be left out.", "In such a compound of Mo, HSE06's gap may be too wide as well as too narrow, and the levels' depths err with it.", "The remaining notes are on the crystal's structure and ground state.", "In a wide-gap oxide of Ti, V, Nb, Ta, Mo or W, the gap in r²SCAN is typically 0 to 15% below the measured edge of absorption, by our tests."], "caution": "Some of these results are doubtful; see the notes after them.", "values": {"host_band_gap_eV": 5.71, "stable_charges": [2, 1, -1], "transition_levels": [{"charges": "+2/+1", "above_valence_band_eV": 1.43, "below_conduction_band_eV": 4.28}, {"charges": "+1/-1", "above_valence_band_eV": 1.75, "below_conduction_band_eV": 3.96}]}, "structure": {"cell": {"a": 6.772, "b": 11.962, "c": 17.936}, "sites": [["Na", "16f", 0.0077, 0.0588, 0.1536], ["Lu", "8d", 0.25, 0.3207, 0], ["Mo", "8e", 0, 0.25, 0.3239], ["P", "8d", 0.25, 0.0676, 0], ["O", "16f", 0.0387, 0.1296, 0.7701], ["O", "16f", 0.0728, 0.1482, 0.0069], ["O", "16f", 0.214, 0.2278, 0.3802], ["O", "16f", 0.2402, 0.009, 0.5684]], "relaxed_in": "r²SCAN", "starting_structure": "a calculated one from the Materials Project"}, "ground_state": {"method": "r²SCAN", "program": "our DFT code", "energy_above_hull_meV_per_atom": 19, "magnetic_order": "none"}, "notes_on_the_results": {"notes": ["As the Fermi level rises through the gap, the defect's charge goes from +2 to +1, then −1. (+2/+1) lies 1.43 eV above the valence-band top and 4.28 eV below the conduction-band bottom. (+1/−1) lies 1.75 eV above the valence-band top and 3.96 eV below the conduction-band bottom. It takes more than one electron at once (negative U), and there the charge 0 lies 0.27 eV higher.", "Counting from the valence-band top, the study from r²SCAN's energies, in the same gap, has (+2/0) unsettled at 1.32 eV; (0/−1) at 2.09 eV. That study's energy at a charge of 0 isn't plain r²SCAN's, whose self-interaction tends to spread a carrier. The trapped hole's energy is taken from its orbital, as calculated in the same structure without that carrier.", "At a charge of −1, it has 4 O at 1.84 to 1.93 Å, where Mo had 4 O at 1.75 to 1.79 Å. At a charge of +1, it has 5 O at 1.82 to 2.22 Å, where Mo had 4 O at 1.75 to 1.79 Å, and lies 0.9 Å off the site, and one O atom has moved 1.7 Å off its site, and two O have formed a bond of 1.50 Å. At a charge of +2, with one unpaired electron and 95% of the atoms' spin on two O, it has 5 O at 1.80 to 2.19 Å, where Mo had 4 O at 1.75 to 1.79 Å, and lies 1.0 Å off the site, and one O atom has moved 1.8 Å off its site, and two O have formed a bond of 1.35 Å.", "At a charge of 0, HSE06 leaves a force of 1.3 eV/Å, net of any in the perfect cell, on an atom of a localised state that misses being stable by 0.27 eV, so that state might gain up to some tenths of an eV by relaxing. With self-interaction taken out, the study in r²SCAN traps a hole 2.09 eV from the valence-band top, at a charge of 0. Methods can differ by half an eV or more on such a carrier, even on one structure."]}, "run_times": {"this_property": ["Our DFT code, r²SCAN single point (52 atoms, 16 k-points): 37 s on 4 vCPUs (Intel Xeon).", "Our DFT code, HSE06 single point with band energies (52 atoms, 16 k-points, bands at 2 k-points): 4.6 min on 32 vCPUs (Intel Xeon).", "Our DFT code, r²SCAN single point with band energies (52 atoms, 45 k-points, bands at 4 k-points): 22 s on 16 vCPUs (Intel Xeon).", "Our DFT code, r²SCAN DFPT Γ-point phonons, permittivity and Born charges with their ground state (52 atoms, 16 k-points, further k-points of its own for the field's response): 9.2 min on 16 vCPUs (Intel Xeon).", "pydefect, finite-size charge corrections, 33 runs: 2 to 6 s each on 4 vCPUs, summing to 95 s.", "Its runs, timed or not, include those on the perfect crystal, and the semilocal search for the defect's structures."]}}